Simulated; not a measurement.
{"formula": "Li4YNp3Se8", "space_group": "R-3m", "property": "band gap", "method": {"name": "HSE06, without phonons or spin–orbit coupling", "program": "dft", "known_error": "We have no test on such magnets, and in our tests on four magnetic dioxides of actinides HSE06 missed the measured gap by 0.3 eV on average."}, "notes": ["Whether the gap is direct is left open, since the calculated cell is nearly 4 copies of a smaller one, whose bands it folds together.", "HSE06 with spin–orbit coupling isn't set up here for magnets.", "Spin–orbit coupling, which is left out, splits a partly filled f shell, and may change this gap markedly.", "The remaining notes are on the crystal's structure and ground state.", "A partly filled 5f shell has several states in r²SCAN, and a calculation can end in one that is up to 0.1 eV per atom above the lowest, with another gap and another ranking of the magnetic orders.", "The ground state's moments on neptunium are the spins alone, without the orbital moments that spin–orbit coupling brings. The real moments on neptunium, and their order, may be quite different, or they may vanish.", "r²SCAN puts the filled 5f levels of neptunium too high and the empty ones too low, so the real gap may be much wider than r²SCAN's.", "The ground state's two gaps alone don't show whether spin–orbit coupling has inverted the bands.", "r²SCAN can choose the wrong magnetic order, or give one to a crystal that really has none."], "caution": "Some of these results are doubtful; see the notes after them.", "structure": {"cell": {"a": 8.312, "c": 19.537}, "sites": [["Li", "3a", 0, 0, 0], ["Li", "9e", 0.5, 0, 0], ["Y", "3b", 0, 0, 0.5], ["Np", "9d", 0.5, 0, 0.5], ["Se", "6c", 0, 0, 0.2529], ["Se", "18h", 0.1637, 0.8363, 0.5849]], "relaxed_in": "r²SCAN", "starting_structure": "a calculated one from the Alexandria database"}, "values": {"band_gap_eV": 1.42, "gap_type": null, "least_direct_gap_eV": null, "band_gap_with_spin_orbit_eV": null}, "ground_state": {"method": "r²SCAN", "program": "dft", "energy_above_hull_meV_per_atom": 11, "band_gap_eV": 0.57, "band_gap_with_spin_orbit_eV": 0.21, "magnetic_order": "ferromagnetic", "kind_of_order_is_decided_in_this_method": false}, "notes_on_the_results": {"notes": ["HSE06's state is the lower of two that were found with the d or f orbitals filled differently, by 1 meV per atom.", "The remaining notes are on the crystal's structure and ground state.", "The magnetic order is undecided, since the lowest states are too close to rank with confidence.", "The gap depends on the order: in r²SCAN and on the same k-points, another state, with opposed spins and no net moment, has a gap that is 0.17 eV wider."]}, "run_times": {"this_property": ["HSE06 single point with band energies, 2 runs (16 atoms, 3×3×3 k-mesh, bands at 3 k-points, spin-polarised): 4.2 to 13 min each on 16 vCPUs (Intel Xeon).", "PBEsol+U single point, 2 runs (16 atoms, 9 k-points, spin-polarised): 12 s to 8.7 min each on 4 vCPUs (Intel Xeon).", "PBEsol+U search for the lowest filling of the orbitals (16 atoms, 9 k-points, spin-polarised, light settings): 2.4 min on 4 vCPUs (Intel Xeon).", "Together these used 5.2 vCPU-hours."]}}